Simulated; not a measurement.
{"formula": "Zn2P2Se6", "space_group": "R-3", "property": "effective masses", "method": {"name": "r²SCAN+rVV10 without spin–orbit coupling or phonons, as the bare bands' conductivity masses, averaged over each edge's carriers at 300 K", "program": "The DFT code and BoltzTraP2 26.3.1", "known_error": "In our tests against HSE06 with spin–orbit coupling, r²SCAN's mean masses were 8% off for the electrons of 12 semiconductors and 13% off for the holes of nine, which were mostly too light."}, "notes": ["A carrier's mass is the harmonic mean over directions.", "The distance to the next band is the least at one k-point, among the states within 0.1 eV of the edge.", "Values are capped at 50 mₑ. A heavier mass is only rough, and the interpolation's noise can make it far too light.", "Coordinates of k are in the reciprocal axes of the conventional cell.", "The remaining notes are on the crystal's structure and ground state.", "The gap in r²SCAN+rVV10 is typically 20 to 30% too narrow, by our tests."], "caution": "The crystal's structure or ground state is in some doubt; see the notes after the results.", "values": {"electron_mass_mₑ": 0.21, "electron_masses_by_direction_mₑ": {"in the ab plane": 0.15, "along c": 0.73}, "electron_density_of_states_mass_mₑ": 0.25, "effective_density_of_conduction_states_at_300_K_per_cm3": 3.1e+18, "conduction_bottom_at": "Γ", "distance_to_the_next_conduction_band_eV": 0.8, "hole_mass_mₑ": 0.69, "hole_masses_by_direction_mₑ": {"in the ab plane": 0.46, "along c": "over 50"}, "hole_density_of_states_mass_mₑ": 3.2, "effective_density_of_valence_states_at_300_K_per_cm3": 1.4e+20, "valence_top_at": "near k = (0.67, −0.34, 0.26)", "distance_to_the_next_valence_band_eV": 0.39}, "structure": {"cell": {"a": 6.277, "c": 20.019}, "sites": [["Zn", "6c", 0, 0, 0.1675], ["P", "6c", 0, 0, 0.4445], ["Se", "18f", 0.0035, 0.3313, 0.917]], "relaxed_in": "r²SCAN+rVV10", "starting_structure": "a calculated one from the Open Quantum Materials Database"}, "ground_state": {"method": "r²SCAN+rVV10", "program": "dft", "energy_above_hull_meV_per_atom": 0, "magnetic_order": "none"}, "notes_on_the_results": {"notes": ["Holes, whose edge lies at a point near k = (0.67, −0.34, 0.26): 0.46 mₑ in the ab plane and 150 along c, with a harmonic mean of 0.69. Their density-of-states mass, with all bands and valleys, is 3.19 mₑ. At the edge's own wavevector, the next band lies 0.67 eV lower. Among the states within 0.1 eV of the edge, that vertical distance falls to about 0.39 eV.", "The remaining notes are on the crystal's structure and ground state.", "Learned potentials relaxed some other structures of this formula and put them higher, and DFT didn't calculate them, so one may still be lower."]}, "run_times": {"this_property": ["r²SCAN+rVV10 single point with band energies, 2 runs (10 atoms, 50 k-points): 8 s (bands at 1 k-point) and 12 s (bands at 43 k-points) on 4 vCPUs (AMD EPYC).", "r²SCAN+rVV10 single point with band energies, 5 runs (10 atoms, 50 k-points): from 11 s (bands at 248 k-points) to 16 s (bands at 273 k-points) on 16 vCPUs (AMD EPYC), summing to 67 s.", "BoltzTraP2, band interpolation and Boltzmann transport (10 atoms, 3 bands, 799 irreducible k-points): 21 s on 4 vCPUs (Intel Xeon).", "Together these used 21 vCPU-minutes."]}}